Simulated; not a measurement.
{"formula": "Nb3Te", "space_group": "Pm-3n", "property": "shifts of the vibrations at Γ with pressure", "method": {"name": "harmonic modes at Γ, from force constants by perturbation theory in r²SCAN, in cells with 2% less and more volume, with the shape and atoms relaxed", "program": "The DFT code, with our own scripts for the modes and their slopes", "known_error": "In our only test on a metal, Sb, the slope was nearly twice the measured one, while in 14 insulators without moments, half of 62 measured slopes, all under 10 cm⁻¹ per GPa, were met within 0.4."}, "notes": ["A Grüneisen parameter is −d ln ν/d ln V, and a slope is that times the frequency over the bulk modulus, both at zero pressure and 0 K.", "In our tests, two codes' Grüneisen parameters differed by up to 0.15 for lines above 170 cm⁻¹, and mostly by up to 0.4 for those from 90 to 150, and none under 90 was compared. For a line near 90 cm⁻¹ that pressure softens fast, they were −5.9 and −4.4.", "The k-points can move a metal's low modes far: in our tests a denser mesh raised one by half in one metal, and made a large imaginary one real in another.", "The values leave out spin–orbit coupling.", "The remaining notes are on the crystal's structure and ground state.", "The measured crystal that matches it was made under high pressure, and may be only metastable at normal pressure."], "caution": "Some of these results are doubtful; see the notes after them.", "structure": {"cell": {"a": 5.269}, "sites": [["Nb", "6c", 0.25, 0, 0.5], ["Te", "2a", 0, 0, 0]], "relaxed_in": "r²SCAN", "starting_structure": "a measured one from the Crystallography Open Database"}, "values": {"highest_mode_slope_cm-1_per_GPa": 3.0, "highest_mode_gruneisen_parameter": 1.98, "least_gruneisen_parameter_of_modes_from_50_cm-1": 1.37, "modes": [{"frequency_cm-1": 114, "symmetry": "T2u", "allowed_in": "neither Raman nor infrared", "gruneisen_parameter": 2.1, "slope_cm-1_per_GPa": 1.3, "kinetic_energy_and_motion": "Te 62%, Nb 38%"}, {"frequency_cm-1": 135, "symmetry": "T1u", "allowed_in": "infrared", "gruneisen_parameter": 1.9, "slope_cm-1_per_GPa": 1.4, "kinetic_energy_and_motion": "Nb 86%"}, {"frequency_cm-1": 182, "symmetry": "T1u", "allowed_in": "infrared", "gruneisen_parameter": 2.17, "slope_cm-1_per_GPa": 2.2, "kinetic_energy_and_motion": "Te 54%, Nb 46%; stretches Nb–Te"}, {"frequency_cm-1": 197, "symmetry": "T1g", "allowed_in": "neither Raman nor infrared", "gruneisen_parameter": 1.37, "slope_cm-1_per_GPa": 1.5, "kinetic_energy_and_motion": "Nb 100%"}, {"frequency_cm-1": 197, "symmetry": "T2g", "allowed_in": "Raman", "gruneisen_parameter": 1.56, "slope_cm-1_per_GPa": 1.8, "kinetic_energy_and_motion": "Nb 100%"}, {"frequency_cm-1": 211, "symmetry": "T2u", "allowed_in": "neither Raman nor infrared", "gruneisen_parameter": 2.28, "slope_cm-1_per_GPa": 2.8, "kinetic_energy_and_motion": "Nb 62%, Te 38%; stretches Nb–Te"}, {"frequency_cm-1": 256, "symmetry": "Eg", "allowed_in": "Raman", "gruneisen_parameter": 2.2, "slope_cm-1_per_GPa": 3.2, "kinetic_energy_and_motion": "Nb 100%"}, {"frequency_cm-1": 267, "symmetry": "A2g", "allowed_in": "neither Raman nor infrared", "gruneisen_parameter": 1.98, "slope_cm-1_per_GPa": 3.0, "kinetic_energy_and_motion": "Nb 100%"}], "bulk_modulus_GPa": 176}, "ground_state": {"method": "r²SCAN", "program": "dft", "energy_above_hull_meV_per_atom": 29, "magnetic_order": "none"}, "notes_on_the_results": {"notes": ["If it's really a metal, free electrons largely hide the infrared lines.", "A separate calculation of its harmonic spectrum, by frozen waves, found no imaginary mode at its own wavevectors."]}, "run_times": {"this_property": ["r²SCAN relaxation in a fixed cell, 2 runs (8 atoms, 686 k-points, 1 step): 11 to 15 s each on 4 vCPUs (AMD EPYC).", "r²SCAN relaxation in a fixed cell (8 atoms, 686 k-points, 1 step): 7 s on 16 vCPUs (AMD EPYC).", "r²SCAN DFPT Γ-point phonons with their ground state, 3 runs (8 atoms, 686 k-points): 2.7 to 2.8 min each on 16 vCPUs (AMD EPYC), summing to 8.2 min.", "Together these used 2.3 vCPU-hours."]}}